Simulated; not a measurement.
{"formula": "La2Co3Ge", "space_group": "R-3m", "property": "electric field gradients and quadrupole couplings", "method": {"name": "r²SCAN", "program": "dft", "known_error": "In our tests on 74 crystals, none a known magnet or with a U, 83 quadrupole couplings lay typically 10% from the measured ones, but small ones can be far off, and in four salts with nearly degenerate d orbitals Fe's Mössbauer splittings were mostly 1.6 to 3 times too large."}, "notes": ["The gradients are for atoms at rest. Vzz is the tensor's principal value of largest size. A coupling is the size of eQVzz/h, for the isotope's tabulated quadrupole moment Q (Stone, IAEA, INDC(NDS)-0833, 2021).", "The remaining notes are on the crystal's structure and ground state.", "r²SCAN puts the magnetic metals Cr, Fe and Co too low in energy beside many of their compounds, so one that has been made can seem unstable, most of all where that element is among its competing phases.", "r²SCAN can give a metal moments that are too large, or that the real one lacks, and can choose the wrong order."], "caution": "Some of these results are doubtful; see the notes after them.", "structure": {"cell": {"a": 5.234, "c": 14.052}, "sites": [["La", "6c", 0, 0, 0.3838], ["Co", "9d", 0.5, 0, 0.5], ["Ge", "3a", 0, 0, 0]], "relaxed_in": "r²SCAN", "starting_structure": "a calculated one from the Alexandria database"}, "values": {"sites": {"La": {"Vzz_1e21_V_per_m2": -2.75, "asymmetry": 0.0, "isotope": "139La", "quadrupole_coupling_size_MHz": 13.7, "highest_NQR_line_MHz": 2.93}, "Co": {"Vzz_1e21_V_per_m2": -3.23, "asymmetry": 0.81, "Vzz_axis": "at 45° to its shortest bond (to Co)", "isotope": "59Co", "quadrupole_coupling_size_MHz": 32.9, "highest_NQR_line_MHz": 6.55}, "Ge": {"Vzz_1e21_V_per_m2": 11.9, "asymmetry": 0.0, "isotope": "73Ge", "quadrupole_coupling_size_MHz": 56.2, "highest_NQR_line_MHz": 9.36}}}, "ground_state": {"method": "r²SCAN", "program": "dft", "energy_above_hull_meV_per_atom": 262, "magnetic_order": "antiferromagnetic", "kind_of_order_is_decided_in_this_method": false}, "notes_on_the_results": {"notes": ["By Löwdin's projections, Co's d orbitals hold 7.73 electrons, and dxy + dx²−y² − (dxz + dyz)/2 − dz² is 0.00, with z along the axis of Vzz. These counts move charge from anions to cations, so they compare only between sites with like neighbours, and to about 0.03 electron. A positive imbalance makes Vzz more positive, but uneven p orbitals, which aren't counted, often outweigh it.", "At La and Ge, a coarser mesh of k-points may change the gradient by up to a quarter, or by 0.04 × 10²¹ V/m² where it is small.", "The gradients are those of the magnetic state, whose order, uneven filling of the orbitals or slight distortion can give a site a gradient or an asymmetry that the structure's symmetry forbids. Where it makes a site's atoms differ, the largest is given. Vzz runs from −2.75 to +0.87 at La and from +10.6 to +11.9 at Ge. An NQR line leaves out the hyperfine field of that order, which would split it.", "Where the asymmetry is near 1, Vzz's sign and axis say little.", "The remaining notes are on the crystal's structure and ground state.", "The crystal's relaxation moved far from the starting structure.", "The magnetic order is undecided, since the lowest states are too close to rank with confidence.", "In its magnetic order, a distortion shifts atoms by up to 0.01 Å, which is averaged out in the structure that is given."]}, "run_times": {"this_property": ["r²SCAN single point with electric field gradients, 2 runs (24 atoms, spin-polarised): 2.2 min (200 k-points) and 3.5 min (432 k-points) on 16 vCPUs (Intel Xeon).", "r²SCAN single point (24 atoms, 256 k-points, spin-polarised): 3.0 min on 16 vCPUs (Intel Xeon).", "Together these used 2.3 vCPU-hours."]}}